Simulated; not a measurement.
{"formula": "KFeMo2O8", "space_group": "C2/c", "property": "electric field gradients and quadrupole couplings", "method": {"name": "r²SCAN+U (U = 2.5 eV on Fe and 2.7 eV on Mo)", "program": "dft", "known_error": "In our tests on 74 crystals, none a known magnet or with a U, 83 quadrupole couplings lay typically 10% from the measured ones, but small ones can be far off, and in four salts with nearly degenerate d orbitals Fe's Mössbauer splittings were mostly 1.6 to 3 times too large."}, "notes": ["The gradients are for atoms at rest. Vzz is the tensor's principal value of largest size. A coupling is the size of eQVzz/h, for the isotope's tabulated quadrupole moment Q (Stone, IAEA, INDC(NDS)-0833, 2021). A site's number counts its element's sites in the structure's order.", "The gradients are those of the magnetic state, whose order, uneven filling of the orbitals or slight distortion can give a site a gradient or an asymmetry that the structure's symmetry forbids. Where it makes a site's atoms differ, the largest is given. An NQR line leaves out the hyperfine field of that order, which would split it.", "The remaining notes are on the crystal's structure and ground state.", "In our tests on oxides, the gap in r²SCAN with a U missed measured ones by 0.5 eV on average, and was about as often too wide as too narrow.", "r²SCAN+U can choose the wrong magnetic order, or give one to a crystal that really has none."], "structure": {"cell": {"a": 9.866, "b": 5.606, "c": 14.361, "beta": 90.8}, "sites": [["K", "4e", 0, 0.0542, 0.25], ["Fe", "4a", 0, 0, 0], ["Mo", "8f", 0.1711, 0.4779, 0.6186], ["O", "8f", 0.0766, 0.2097, 0.5998], ["O", "8f", 0.0924, 0.2795, 0.0601], ["O", "8f", 0.1584, 0.0596, 0.4185], ["O", "8f", 0.1729, 0.4592, 0.2359]], "relaxed_in": "r²SCAN+U (U = 2.5 eV on Fe and 2.7 eV on Mo)", "starting_structure": "a calculated one from the Materials Project"}, "values": {"sites": {"K": {"Vzz_1e21_V_per_m2": -1.4, "asymmetry": 0.3, "Vzz_axis": "along c", "isotope": "39K", "quadrupole_coupling_size_MHz": 2.04, "highest_NQR_line_MHz": 1.04}, "Fe": {"Vzz_1e21_V_per_m2": 0.97, "asymmetry": 0.7}, "Mo": {"Vzz_1e21_V_per_m2": 2.55, "asymmetry": 0.08, "isotope": "95Mo", "quadrupole_coupling_size_MHz": 1.36, "highest_NQR_line_MHz": 0.406}, "O1": {"Vzz_1e21_V_per_m2": 4.4, "asymmetry": 0.09, "isotope": "17O", "quadrupole_coupling_size_MHz": 2.72, "highest_NQR_line_MHz": 0.815}, "O2": {"Vzz_1e21_V_per_m2": 4.23, "asymmetry": 0.38, "isotope": "17O", "quadrupole_coupling_size_MHz": 2.62, "highest_NQR_line_MHz": 0.765}, "O3": {"Vzz_1e21_V_per_m2": 4.4, "asymmetry": 0.27, "isotope": "17O", "quadrupole_coupling_size_MHz": 2.73, "highest_NQR_line_MHz": 0.807}, "O4": {"Vzz_1e21_V_per_m2": 0.98, "asymmetry": 0.42, "isotope": "17O", "quadrupole_coupling_size_MHz": 0.608, "highest_NQR_line_MHz": 0.177}}}, "ground_state": {"method": "r²SCAN+U", "program": "dft", "energy_above_hull_meV_per_atom": 0, "magnetic_order": "antiferromagnetic"}, "notes_on_the_results": {"notes": ["The remaining notes are on the crystal's structure and ground state.", "The crystal's relaxation began in space group P-3c1 with 24 atoms in the primitive cell, and didn't keep that symmetry."]}, "run_times": {"this_property": ["r²SCAN+U single point with electric field gradients (48 atoms, 96 k-points, spin-polarised): 2.5 min on 16 vCPUs (AMD EPYC)."]}}